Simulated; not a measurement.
{"formula": "Y10Mn13C18", "space_group": "I-43m", "property": "a calculation that gave no result", "of": {"calculation": "magnetocrystalline anisotropy", "settings": {"functional": "r2SCAN", "self-consistent": false}}, "method": {"name": "magnetocrystalline anisotropy, for the crystal as relaxed in r²SCAN", "program": "dft"}, "notes": ["The remaining notes are on the crystal's structure and ground state.", "A non-collinear magnetic order, of which none was calculated, may be lower.", "r²SCAN can give a metal moments that are too large, or that the real one lacks, and can choose the wrong order."], "caution": "The crystal's structure or ground state is in some doubt; see the notes after the results.", "structure": {"cell": {"a": 10.17}, "sites": [["Y", "8c", 0.2053, 0.2053, 0.2053], ["Y", "12d", 0.25, 0.5, 0], ["Mn", "2a", 0, 0, 0], ["Mn", "24g", 0.0782, 0.0782, 0.7377], ["C", "12e", 0.4317, 0, 0], ["C", "24g", 0.2428, 0.2428, 0.4613]], "relaxed_in": "r²SCAN", "starting_structure": "a calculated one from the Materials Project"}, "ground_state": {"method": "r²SCAN", "program": "dft", "energy_above_hull_meV_per_atom": 0, "magnetic_order": "ferrimagnetic", "kind_of_order_is_decided_in_this_method": false}, "notes_on_the_results": {"notes": ["The anisotropy is not settled, since the spins' response to spin–orbit coupling comes out unstable. An unstable response may be the method's fault, or the calculated collinear order may be no minimum.", "The remaining notes are on the crystal's structure and ground state.", "The magnetic order is undecided, since most of the net moment is that of Mn spins, alone or in chains or layers, on which the other spins' couplings largely cancel, and no order was obtained that differs only in that these alternate.", "In its magnetic order, a distortion shifts atoms by up to 0.06 Å, which is averaged out in the structure that is given."]}, "run_times": {"this_calculation": ["r²SCAN single point with force-theorem magnetic anisotropy, stopped by an error, 3 runs (41 atoms, 80 k-points, spin-polarised): 6.2 to 13 min each on 16 vCPUs (AMD EPYC), summing to 26 min."]}}